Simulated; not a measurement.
{"formula": "Ti12PtSn3", "space_group": "Pmmm", "property": "Bader charges", "method": {"name": "r²SCAN, with Bader's analysis of the density", "program": "our DFT code", "known_error": "In our tests on over 100 crystals, our DFT code's and VASP's mean charges of an element differed by 0.01 e in the median, and by about 0.3 e at most, in perchlorates, where our DFT code's match a calculation with all the electrons."}, "notes": ["Sites are numbered by element in the order of the structure's list, and are given only where an element's atoms differ by 0.05 e or more.", "A Bader charge is not an oxidation state: in a salt it's usually smaller, and in an alloy it also counts how the atoms share the space.", "Our own script averages the atoms' charges, and gives any maximum of the density on a bond between two like atoms of a non-metal or metalloid to those atoms.", "Electrons between the atoms, as in an electride, count as an atom's unless the density has a maximum there.", "The values leave out spin–orbit coupling.", "The remaining notes are on the crystal's structure and ground state.", "r²SCAN can give a metal moments that are too large, or that the real one lacks, and can choose the wrong order."], "caution": "The crystal's structure or ground state is in some doubt; see the notes after the results.", "structure": {"cell": {"a": 5.189, "b": 5.188, "c": 10.352}, "sites": [["Ti", "2i", 0.2604, 0, 0], ["Ti", "2j", 0.2517, 0, 0.5], ["Ti", "2r", 0, 0.5, 0.1174], ["Ti", "2r", 0, 0.5, 0.3723], ["Ti", "4v", 0.5, 0.2552, 0.239], ["Pt", "1f", 0.5, 0.5, 0], ["Sn", "1h", 0.5, 0.5, 0.5], ["Sn", "2q", 0, 0, 0.2488]], "relaxed_in": "r²SCAN", "starting_structure": "a calculated one from the Alexandria database"}, "values": {"mean_charges_e": {"Ti": 0.68, "Pt": -2.85, "Sn": -1.79}, "charges_of_unlike_sites_e": {"Ti1": 0.77, "Ti2": 0.59, "Ti3": 0.77, "Ti4": 0.6, "Ti5": 0.69}, "mean_basin_volumes_Å3": {"Ti": 13.8, "Pt": 28.9, "Sn": 28.2}}, "ground_state": {"method": "r²SCAN", "program": "our DFT code", "energy_above_hull_meV_per_atom": 10, "magnetic_order": "ferrimagnetic"}, "notes_on_the_results": {"notes": ["The remaining notes are on the crystal's structure and ground state.", "In its magnetic order, a distortion shifts atoms by up to 0.02 Å, which is averaged out in the structure that is given."]}, "run_times": {"this_property": ["Our DFT code, r²SCAN single point with Bader charges (32 atoms, 150 k-points, spin-polarised): 2.9 min on 16 vCPUs (AMD EPYC)."]}}